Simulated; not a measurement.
{"formula": "Y4Sc", "space_group": "I4/mmm", "property": "plasma frequency and Fermi velocity", "method": {"name": "r²SCAN", "program": "The DFT code and BoltzTraP2 26.3.1", "known_error": "In our tests on 28 metals, its plasma frequencies missed the measured ones by 13% in the median and were mostly too high, most of all in the magnets Fe and FeSn, at 1.7 and 2.6 times the measured."}, "notes": ["BoltzTraP2 interpolated the bands from 335 irreducible k-points. The sums over the Fermi surface are at 300 K, without spin–orbit coupling. The plasma frequency is Drude's, unscreened. All electrons are taken to have one mean free path λ, which isn't calculated. Correlations that make electrons heavier are left out.", "These are the figures of the magnetic order that is given, and can change much with that order.", "The remaining notes are on the crystal's structure and ground state.", "r²SCAN can give a metal moments that are too large, or that the real one lacks, and can choose the wrong order."], "structure": {"cell": {"a": 3.682, "c": 23.338}, "sites": [["Y", "4e", 0, 0, 0.1983], ["Y", "4e", 0, 0, 0.4041], ["Sc", "2a", 0, 0, 0]], "relaxed_in": "r²SCAN", "starting_structure": "a calculated one from the Alexandria database"}, "values": {"plasma_frequency_eV": 2.73, "rms_fermi_velocity_1e5_m_per_s": 3.02, "resistivity_times_mean_free_path_1e-16_ohm_m2": 21.1, "lowest_plasma_frequency_eV": 1.24, "highest_plasma_frequency_eV": 3.22, "resistivity_times_mean_free_path_along_best_axis_1e-16_ohm_m2": 15.1, "resistivity_times_mean_free_path_along_worst_axis_1e-16_ohm_m2": 104, "spin_polarisation_of_current_percent": 14}, "ground_state": {"method": "r²SCAN", "program": "dft", "energy_above_hull_meV_per_atom": 68, "magnetic_order": "ferromagnetic"}, "notes_on_the_results": {"notes": ["The plasma frequency is 3.22 eV in the ab plane and 1.24 along c, with a root mean square of 2.73.", "The resistivity times λ is 15.1 × 10⁻¹⁶ Ω m² in the ab plane and 104 along c, with a harmonic mean of 21.1.", "The mean plasma frequency is 2.06 eV for the majority spin and 1.79 eV for the minority spin, which add in squares. In these sums the two spins have 0.58 and 0.40 states per eV and atom, with root-mean-square velocities of 2.97 and 3.10 × 10⁵ m/s. With one relaxation time, the current's spin polarisation is 14%, in favour of the majority spin."]}, "run_times": {"this_property": ["r²SCAN single point with band energies (5 atoms, 675 k-points, bands at 63 k-points, spin-polarised): 38 s on 4 vCPUs (AMD EPYC).", "r²SCAN single point with band energies, 4 runs (5 atoms, 675 k-points, spin-polarised): from 14 s (bands at 335 k-points) to 19 s (bands at 320 k-points) on 16 vCPUs (AMD EPYC), summing to 68 s.", "BoltzTraP2, band interpolation and Boltzmann transport, 3 runs (5 atoms, 13 bands): from 4 s (335 irreducible k-points) to 7 s (132 irreducible k-points) on 4 vCPUs (AMD EPYC), summing to 17 s.", "Together these used 22 vCPU-minutes."]}}